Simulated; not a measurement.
{"formula": "Ga2Te2Se", "space_group": "Cc", "property": "surface energy and band edges", "of": {"face": "(2 0 -1)", "terminations": ["Te, with Ga at 0.58 Å and Te at 1.07 Å beneath it as cut", "Se, with Ga at 0.28 Å beneath it as cut"]}, "method": {"name": "r²SCAN+rVV10 on a slab", "program": "dft"}, "notes": ["The cut breaks 4.0 Ga–Te (2.64 to 2.68 Å) and 2.0 Ga–Se (2.35 Å) bonds per nm², for the two new faces together.", "The slab's two sides differ, so its energy and stress are their means, and any pair of numbers is in the order of the terminations.", "The slab is bare and stoichiometric. A learned potential (PET-OMat) chose its cut.", "The values leave out spin–orbit coupling.", "The remaining notes are on the crystal's structure and ground state.", "The gap in r²SCAN+rVV10 is typically 20 to 30% too narrow, by our tests.", "With spin–orbit coupling a gap in r²SCAN+rVV10 is usually too narrow, so it needn't be nearer the real one than the gap without."], "caution": "Some of these results are doubtful; see the notes after them.", "structure": {"cell": {"a": 12.297, "b": 7.06, "c": 7.907, "beta": 120.76}, "sites": [["Ga", "4a", 0, 0.057, 0], ["Ga", "4a", 0.1551, 0.3948, 0.4973], ["Te", "4a", 0.0133, 0.4159, 0.1093], ["Te", "4a", 0.3562, 0.3877, 0.1137], ["Se", "4a", 0.1992, 0.0888, 0.6331]], "relaxed_in": "r²SCAN+rVV10", "starting_structure": "a calculated one from the Open Quantum Materials Database", "slab": {"atoms": 40, "thickness_A": 23.5, "surface_cell": {"a": 7.06, "b": 7.94, "gamma": 63.6}}}, "values": {"mean_surface_energy_J_per_m2": null, "ionisation_energy_eV": null, "electron_affinity_eV": null}, "ground_state": {"method": "r²SCAN+rVV10", "program": "dft", "energy_above_hull_meV_per_atom": 15, "magnetic_order": "none"}, "notes_on_the_results": {"notes": ["As cut, the slab has an electric field inside, from a polar cut or from charge that passes between its sides, and it wasn't relaxed. Another termination of this face needn't have one. Such a field tilts a slab's levels, and makes its energy depend on its thickness. So its figures are unreliable, and none is given as a value."], "on_the_method": {"known_error": "None applies, since it gives no value."}}, "run_times": {"this_property": ["The learned potential PET-OMat, first guess at the structure, which DFT may not use (10 atoms): 9 s on 4 vCPUs (AMD EPYC).", "The learned potential PET-OMat, screening and relaxations of candidate slabs, 3 runs (at most 128 atoms): from 58 s (1 face) to 5.4 min (14 faces) on 16 vCPUs, summing to 7.5 min.", "r²SCAN+rVV10 single point, 31 runs: from 12 s (20 atoms, 30 k-points) to 7.1 min (100 atoms, 20 k-points, cell with vacuum) on 16 vCPUs, summing to 48 min.", "r²SCAN+rVV10 single point, 4 runs (10 atoms): from 10 s (48 k-points) to 48 s (120 k-points) on 4 vCPUs (AMD EPYC), summing to 79 s.", "r²SCAN+rVV10 relaxation in a fixed cell, 10 runs (cell with vacuum): from 29 s (30 atoms, 6 k-points, 6 steps) to 3.1 min (40 atoms, 30 k-points, 6 steps) on 16 vCPUs, summing to 18 min.", "r²SCAN+rVV10 single point with band energies, 3 runs (cell with vacuum): from 87 s (50 atoms, 12 k-points, bands at 17 k-points) to 4.0 min (80 atoms, 6 k-points, bands at 17 k-points) on 16 vCPUs, summing to 9.3 min.", "r²SCAN+rVV10 single point with band energies, 2 runs (10 atoms, bands at 1 k-point): 6 s (3×3×3 k-mesh) and 9 s (60 k-points) on 4 vCPUs (AMD EPYC).", "HSE06 single point with band energies (10 atoms, 60 k-points, bands at 3 k-points): 33 s on 16 vCPUs (AMD EPYC).", "HSE06 single point, 4 runs (cell with vacuum): from 2.0 min (30 atoms, 6 k-points) to 2.8 min (30 atoms, 9 k-points) on 16 vCPUs (AMD EPYC), summing to 9.1 min.", "Together these used 25 vCPU-hours.", "These runs were for 6 cuts of its faces together."]}}